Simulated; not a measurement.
{"formula": "C28H40Cl4N2Nb", "space_group": "P1", "property": "refractive index and optical absorption", "method": {"name": "r²SCAN+rVV10 by independent particles, moved to HSE06's gap, without excitons, local fields, phonons or spin–orbit coupling", "program": "dft", "known_error": "We have no test on magnets, and in our tests on 54 other crystals with direct gaps over 1.2 eV, it missed the refractive index measured below the gap by 3% on average."}, "notes": ["In a magnet one shift for all transitions is crude, and those within an ion's own shell, which colour many such crystals, are missing.", "The onsets rest on HSE06's gap, which is too narrow in such crystals, and leave out excitons, which lower a real edge and so take back much of that error, or reverse it. In our two tests, that gap lay 0.3 and 0.4 eV above the measured edge of absorption.", "Coordinates of k are in the reciprocal axes of the conventional cell.", "The remaining notes are on the crystal's structure and ground state.", "r²SCAN+rVV10 can choose the wrong magnetic order, or give one to a crystal that really has none."], "caution": "The crystal's structure or ground state is in some doubt; see the notes after the results.", "structure": {"cell": {"a": 8.777, "b": 8.856, "c": 10.599, "alpha": 83.17, "beta": 71.31, "gamma": 67.44}, "sites": [["N", "1a", -0.0029, 0.0011, 0.0006], ["N", "1a", 0.1949, 0.9383, 0.7593], ["H", "1a", 0.0642, 0.1969, 0.6526], ["H", "1a", 0.0736, 0.1599, 0.155], ["H", "1a", 0.0785, 0.2118, 0.3604], ["H", "1a", 0.1276, 0.4978, 0.2294], ["H", "1a", 0.1144, 0.4383, 0.5427], ["H", "1a", 0.1349, 0.742, 0.0996], ["H", "1a", 0.1577, 0.2653, 0.0135], ["H", "1a", 0.1672, 0.7766, 0.3724], ["H", "1a", 0.2675, 0.8521, 0.2207], ["H", "1a", 0.2794, 0.3207, 0.4069], ["H", "1a", 0.2958, 0.0806, 0.061], ["H", "1a", 0.3112, 0.2994, 0.5651], ["H", "1a", 0.3254, 0.6394, 0.2451], ["H", "1a", 0.3455, 0.2032, 0.7865], ["H", "1a", 0.3692, 0.0618, 0.314], ["H", "1a", 0.3551, 0.4824, 0.6613], ["H", "1a", 0.3873, 0.6715, 0.7995], ["H", "1a", 0.4257, 0.3831, 0.157], ["H", "1a", 0.4669, 0.0273, 0.6829], ["H", "1a", 0.4712, 0.0235, 0.8493], ["H", "1a", 0.493, 0.3802, 0.7608], ["H", "1a", 0.485, 0.4404, 0.9882], ["H", "1a", 0.5165, 0.2331, 0.0301], ["H", "1a", 0.5523, 0.3391, 0.3294], ["H", "1a", 0.5829, 0.4024, 0.5886], ["H", "1a", 0.6033, 0.7925, 0.263], ["H", "1a", 0.6241, 0.5276, 0.191], ["H", "1a", 0.6535, 0.5939, 0.4434], ["H", "1a", 0.6192, 0.1385, 0.5049], ["H", "1a", 0.6619, 0.7154, 0.7486], ["H", "1a", 0.6937, 0.5087, 0.7929], ["H", "1a", 0.683, 0.5655, 0.0185], ["H", "1a", 0.7638, 0.5625, 0.6246], ["H", "1a", 0.794, 0.2718, 0.9685], ["H", "1a", 0.8442, 0.4578, 0.0956], ["H", "1a", 0.8555, 0.8714, 0.4454], ["H", "1a", 0.9056, 0.3286, 0.4926], ["H", "1a", 0.9167, 0.6167, 0.2215], ["H", "1a", 0.9595, 0.1153, 0.4865], ["H", "1a", 0.9715, 0.6152, 0.3688], ["Nb", "1a", 0.9617, 0.879, 0.8492], ["C", "1a", 0.0129, 0.2112, 0.4672], ["C", "1a", 0.0193, 0.6136, 0.26], ["C", "1a", 0.0777, 0.7573, 0.2071], ["C", "1a", 0.1271, 0.0536, 0.9663], ["C", "1a", 0.1381, 0.1853, 0.5473], ["C", "1a", 0.164, 0.1445, 0.0553], ["C", "1a", 0.2157, 0.3183, 0.5138], ["C", "1a", 0.217, 0.7566, 0.2649], ["C", "1a", 0.2379, 0.018, 0.8316], ["C", "1a", 0.2772, 0.0159, 0.5223], ["C", "1a", 0.3052, 0.8995, 0.6231], ["C", "1a", 0.3869, 0.9732, 0.3932], ["C", "1a", 0.3892, 0.0697, 0.7837], ["C", "1a", 0.4425, 0.7478, 0.597], ["C", "1a", 0.4783, 0.4627, 0.6768], ["C", "1a", 0.4849, 0.6252, 0.7046], ["C", "1a", 0.5195, 0.8219, 0.3641], ["C", "1a", 0.5217, 0.3444, 0.0598], ["C", "1a", 0.5469, 0.711, 0.4656], ["C", "1a", 0.6557, 0.2209, 0.3026], ["C", "1a", 0.661, 0.6021, 0.7186], ["C", "1a", 0.6927, 0.1085, 0.4014], ["C", "1a", 0.7029, 0.3155, 0.0663], ["C", "1a", 0.7144, 0.4754, 0.0949], ["C", "1a", 0.7499, 0.1864, 0.1689], ["C", "1a", 0.8258, 0.9585, 0.3677], ["C", "1a", 0.886, 0.0342, 0.1372], ["C", "1a", 0.9262, 0.9185, 0.2359], ["Cl", "1a", 0.0136, 0.7615, 0.6464], ["Cl", "1a", 0.1, 0.6093, 0.9201], ["Cl", "1a", 0.7005, 0.8774, 0.0035], ["Cl", "1a", 0.7912, 0.128, 0.7707]], "relaxed_in": "r²SCAN+rVV10", "starting_structure": "a measured one from the Crystallography Open Database"}, "values": {"refractive_index_at_long_wavelengths": 1.79, "electronic_permittivity": 3.2, "refractive_index_at_589_nm": 1.9, "refractive_index_at_589_nm_by_polarisation": {"at 57° from b": 1.84, "at 34° from c": 1.88, "at 34° from b": 1.98}, "birefringence_at_long_wavelengths": 0.074, "birefringence_at_589_nm": 0.135, "abbe_number": null, "onset_of_direct_absorption_at_1_per_μm_eV": 2.38, "onset_above_band_gap_eV": 0.92, "onset_of_direct_absorption_at_10_per_μm_eV": 2.42, "direct_absorption_at_589_nm_per_μm": 0.28, "efficiency_of_an_ideal_solar_cell_0.5_μm_thick_by_direct_absorption_percent": 7.0}, "ground_state": {"method": "r²SCAN+rVV10", "program": "dft", "energy_above_hull_meV_per_atom": 110, "magnetic_order": "ferromagnetic", "kind_of_order_is_decided_in_this_method": false}, "notes_on_the_results": {"notes": ["Every transition is moved up by 0.79 eV, which makes the least direct gap 1.92 eV, as in HSE06. The band gap in HSE06 is 1.46 eV, and without a phonon or the flip of a spin nothing is absorbed between the two.", "The transition across r²SCAN+rVV10's least direct gap, at the zone-boundary point k = (0, 0, 0.5), is forbidden or nearly so: its Kane energy 2|p|²/m is under 0.01 eV. No transition at that point up to 3.0 eV higher has a mean Kane energy of 1 eV.", "Direct absorption that is under 1 per μm, but can still matter in a thick piece, begins at the least direct gap of 1.92 eV.", "Some polarisation reaches 1 per μm at 1.92 eV, and each has done so by 3.61 eV. But they don't all reach it at once until 3.84 eV.", "Up to 9 eV, the mean ε₂, smoothed by 0.1 eV, has peaks of 1.5 at 2.5 eV, 1.4 at 4.6 eV and 3.9 at 5.9 eV.", "Light of 589 nm lies above the direct gap, so the index there is the real part of a complex one, which we haven't tested and which can change fast with the wavelength. The mean index doesn't rise from 656 nm to 486, where it is 1.89 and 1.14, so it has no Abbe number.", "Sunlight (AM1.5G) offers 30.5 mA/cm² above the band gap of 1.46 eV, of which a film 500 nm thick on a mirror, with no reflection at its front, absorbs 6.7 by direct transitions. With only the radiative loss of a perfect absorber with that gap, a film's efficiency would be 7.0%.", "The remaining notes are on the crystal's structure and ground state.", "The magnetic order is undecided, since the lowest states are too close to rank with confidence.", "Where a spin is spread over several atoms, as here, the gap in r²SCAN+rVV10 was typically about half of HSE06's in our tests."]}, "run_times": {"this_property": ["HSE06 single point with band energies (75 atoms, 12 k-points, bands at 6 k-points, spin-polarised): 2.3 min on 32 vCPUs (Intel Xeon).", "r²SCAN+rVV10 single point with independent-particle optics (75 atoms, 80 k-points, 284 bands, k·p interpolation between the k-points, spin-polarised): 5.5 min on 16 vCPUs (AMD EPYC).", "r²SCAN+rVV10 single point with independent-particle optics (75 atoms, 80 k-points, 1 k-point for the optics, 94 empty bands, spin-polarised): 5.2 min on 16 vCPUs (Intel Xeon).", "Together these used 4.1 vCPU-hours."]}}